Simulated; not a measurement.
{"formula": "LiHgI3", "space_group": "Cmc2_1", "property": "band gap under pressure", "method": {"name": "r²SCAN+rVV10, from cells of slightly less and more volume with the shape and atoms relaxed, at 0 K", "program": "dft", "known_error": "In our tests of r²SCAN on nine mostly stiff crystals without moments, the gap's dE/d ln V was on average 1.0 eV from the measured one and its dE/dP 7 meV per GPa, though a soft crystal's error per GPa can be many times that."}, "notes": ["Its molecules, chains or layers are only weakly bound to one another, so the modulus, and any slope per GPa, is rough.", "The slopes leave out spin–orbit coupling, which can change them.", "The remaining notes are on the crystal's structure and ground state.", "The gap of a halide in r²SCAN+rVV10 is typically 25 to 35% too narrow, by our tests.", "With spin–orbit coupling a gap in r²SCAN+rVV10 is usually too narrow, so it needn't be nearer the real one than the gap without."], "values": {"gap_slope_with_pressure_meV_per_GPa": -79.4, "gap_slope_with_log_volume_eV": 1.15, "least_direct_gap_slope_with_log_volume_eV": 1.15, "hydrostatic_bulk_modulus_GPa": 14.5}, "structure": {"cell": {"a": 4.386, "b": 21.93, "c": 7.218}, "sites": [["Li", "4a", 0, 0.1688, 0], ["Hg", "4a", 0, 0.3756, 0.0552], ["I", "4a", 0, 0.0602, 0.731], ["I", "4a", 0, 0.2685, 0.2682], ["I", "4a", 0, 0.3967, 0.684]], "relaxed_in": "r²SCAN+rVV10", "starting_structure": "a calculated one from the Alexandria database"}, "ground_state": {"method": "r²SCAN+rVV10", "program": "dft", "energy_above_hull_meV_per_atom": 4, "band_gap_eV": 2.12, "band_gap_with_spin_orbit_eV": 1.82, "magnetic_order": "none"}, "notes_on_the_results": {"notes": ["With 2% less and more volume (steps of 0.02 in ln V), and the shape and atoms relaxed, the pressure changes by +0.31 and −0.27 GPa, which is a bulk modulus of 14.5 GPa. Each 1% of volume changes a by 0.25%, b by 0.50% and c by 0.24%.", "The r²SCAN+rVV10 gap changes by −23 meV when squeezed and by +23 meV when stretched, so dE/d ln V is 1.15 eV and dE/dP is −79.4 meV per GPa.", "The gap stays direct, so the least direct gap has nearly the same slope."]}, "run_times": {"this_property": ["r²SCAN+rVV10 relaxation in a fixed cell, 8 runs (10 atoms, 135 k-points): from 7 s (1 step) to 45 s (5 steps) on 16 vCPUs, summing to 3.3 min.", "r²SCAN+rVV10 single point with band energies, 3 runs (10 atoms, 36 k-points, bands at 30 k-points): 38 s each on 4 vCPUs (Intel Xeon), summing to 1.9 min.", "Together these used 61 vCPU-minutes."]}}